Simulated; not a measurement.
{"formula": "C16H15N", "space_group": "P2_1", "property": "spin–orbit splittings at the band edges", "method": {"name": "r²SCAN with spin–orbit coupling", "program": "dft", "known_error": "In our tests on 11 semiconductors with no atom heavier than tellurium, r²SCAN's split-off energies were typically 5% under the measured ones (in Carrier and Wei, arXiv:cond-mat/0403409), while its gaps are usually too narrow, and its spin splittings have had only one test against measurement (Sakano et al., arXiv:1205.3005)."}, "notes": ["The bands, and so the gap, were made self-consistent with spin–orbit coupling, with no atom moved.", "Coordinates of k are in the reciprocal axes of the conventional cell.", "The remaining notes are on the crystal's structure and ground state.", "In a crystal of molecules, the gap in r²SCAN+rVV10 was typically 35 to 45% narrower than by G₀W₀ in our tests."], "structure": {"cell": {"a": 6.469, "b": 7.337, "c": 12.339, "beta": 98.42}, "sites": [["C", "2a", -0.0049, 0, 0.3012], ["C", "2a", 0.0581, 0.5577, 0.5994], ["C", "2a", 0.084, 0.0289, 0.495], ["C", "2a", 0.0927, 0.0339, 0.8376], ["C", "2a", 0.1038, 0.0656, 0.9491], ["C", "2a", 0.1517, 0.5339, 0.8027], ["C", "2a", 0.1886, 0.9117, 0.2988], ["C", "2a", 0.2523, 0.0234, 0.6675], ["C", "2a", 0.27, 0.0525, 0.7852], ["C", "2a", 0.2803, 0.9432, 0.4938], ["C", "2a", 0.2918, 0.1184, 0.0109], ["C", "2a", 0.3304, 0.8814, 0.3931], ["C", "2a", 0.386, 0.9418, 0.6042], ["C", "2a", 0.4071, 0.3576, 0.3583], ["C", "2a", 0.459, 0.1031, 0.8486], ["C", "2a", 0.4691, 0.1369, 0.96], ["H", "2a", 0.0351, 0.6621, 0.3758], ["H", "2a", -0.0349, 0.0482, 0.9878], ["H", "2a", 0.0536, 0.4909, 0.2098], ["H", "2a", 0.1037, 0.6548, 0.8447], ["H", "2a", 0.1563, 0.4188, 0.859], ["H", "2a", 0.2065, 0.6245, 0.5959], ["H", "2a", 0.2267, 0.868, 0.22], ["H", "2a", 0.3103, 0.5588, 0.7856], ["H", "2a", 0.2782, 0.447, 0.3721], ["H", "2a", 0.3001, 0.1449, 0.0979], ["H", "2a", 0.3875, 0.3244, 0.2711], ["H", "2a", 0.385, 0.6812, -0.0072], ["H", "2a", 0.3877, 0.2321, 0.403], ["H", "2a", 0.4035, 0.6213, 0.1909], ["H", "2a", 0.4781, 0.8134, 0.3885], ["N", "2a", 0.0692, 0.0723, 0.6011]], "relaxed_in": "r²SCAN+rVV10", "starting_structure": "a measured one from the Crystallography Open Database"}, "values": {"r²SCAN_gap_without_the_coupling_eV": 2.73, "r²SCAN_gap_with_the_coupling_eV": 2.73, "valence_top_at": "zone-boundary point k = (0, 0, 0.5)", "conduction_bottom_at": "Γ", "valence_spin_splitting_meV": 0, "valence_spin_splitting_coefficient_α_eV_Å": "under 0.05", "conduction_spin_splitting_meV": 0, "conduction_spin_splitting_coefficient_α_eV_Å": "under 0.05"}, "ground_state": {"method": "r²SCAN+rVV10", "program": "dft", "energy_above_hull_meV_per_atom": 127, "magnetic_order": "none"}, "notes_on_the_results": {"notes": ["Without the coupling, neither edge is a threefold level that lies clear of the other bands, so no split-off energy is given.", "Spins at the valence edge: the band's two branches lie within 1 meV of each other. Near the zone-boundary point k = (0, 0, 0.5) they have no splitting that is linear in k, or one with a coefficient under 0.05 eV Å.", "Spins at the conduction edge: the band's two branches lie within 1 meV of each other. Near Γ they have no splitting that is linear in k, or one with a coefficient under 0.05 eV Å.", "The remaining notes are on the crystal's structure and ground state.", "Its volume ends 7% smaller than in the measured structure from which it began. The calculation leaves out thermal and zero-point expansion."]}, "run_times": {"this_property": ["r²SCAN single point, 2 runs (64 atoms): 12 s (16 k-points) and 51 s (75 k-points) on 16 vCPUs (Intel Xeon).", "r²SCAN single point with band energies, 2 runs (64 atoms, 16 k-points): 14 s (bands at 11 k-points) and 18 s (bands at 54 k-points) on 16 vCPUs.", "r²SCAN+SOC single point with band energies (64 atoms, 16 k-points, with a search for the band edges over many further k-points): 1.8 min on 16 vCPUs (AMD EPYC).", "Together these used 55 vCPU-minutes."]}}